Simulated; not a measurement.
{"formula": "LaNi4Cu", "space_group": "Cmmm", "property": "optical response and colour of a metal", "method": {"name": "r²SCAN", "program": "dft", "known_error": "In our tests on 21 metals, its reflectance near 633 nm missed the measured one by 4 percentage points in the median, but by 19 to 28 in copper, TiN and AuAl₂, and in an earlier test by 38 in VN."}, "notes": ["The spectrum is that of independent particles, without local fields or spin–orbit coupling. The free electrons' damping isn't calculated, but taken as 0.1 eV. The transitions between bands are smeared by 0.1 eV, and their lifetimes, which would smooth peaks and dips, are left out.", "A reflectance is a flat surface's at normal incidence, and the colour is that of its mirror reflection in daylight. They and ε are means over polarisations. The film is free-standing and has that mean ε, and the sunlight is AM1.5G. The sphere is far smaller than the wavelength, and a value for a range is a mean over photon energy.", "These are the figures of the magnetic order that is given, and can change much with that order. The plasma energy and colour can be far off if the moments are false. r²SCAN misplaces the f levels of La, so the transitions from or to them are unreliable.", "The lowest plasmon is taken as the first energy at which ε₁ rises through zero with an ε₂ under 2, or under 5 if that zero is sharp. The strongest peak of energy loss can lie far higher. Over 8 eV ε₁ often grazes zero, so the plasmon can be many eV wide, and another zero could have counted. Its energy hasn't been tested against measurement."], "caution": "The crystal's structure or ground state is in some doubt; see the notes after the results.", "values": {"unscreened_plasma_energy_of_free_electrons_eV": 3.74, "least_unscreened_plasma_energy_over_polarisations_eV": 3.08, "polarisation_of_plasmon_and_onset": "along c", "lowest_plasmon_eV": 23.14, "interband_onset_eV": null, "reflectance_percent": {"450 nm": 57, "550 nm": 61, "633 nm": 62, "650 nm": 62}, "permittivity_at_633_nm": {"ε1": -5.2, "ε2": 25}, "interband_ε2": {"0.5 eV": 53, "0.75 eV": 53, "1 eV": 42, "1.25 eV": 37, "1.5 eV": 33, "2 eV": 24, "3 eV": 11, "5 eV": 7.7}, "plasmonic_quality_−ε1/ε2_at_633_nm": 0.21, "colour_CIELAB": {"L*": 82, "a*": -1, "b*": 4, "C*": 4}, "sunlight_absorbed_by_an_opaque_piece_percent": 38, "daylight_through_a_10_nm_film_percent": 20, "width_of_hyperbolic_range_eV": 0.0, "absorption_of_a_small_sphere_in_water_um2_per_um3": {"400 to 700 nm": 16, "700 to 1350 nm": 4.0}, "mean_interband_ε2_from_800_to_2500_nm": 44}, "structure": {"cell": {"a": 4.925, "b": 8.687, "c": 3.98}, "sites": [["La", "2a", 0, 0, 0], ["Ni", "4f", 0.25, 0.25, 0.5], ["Ni", "4i", 0, 0.3229, 0], ["Cu", "2c", 0.5, 0, 0.5]], "relaxed_in": "r²SCAN", "starting_structure": "a guess, made by putting other elements into another crystal's structure, and relaxing or resizing it with learned potentials"}, "ground_state": {"method": "r²SCAN", "program": "dft", "energy_above_hull_meV_per_atom": 11, "magnetic_order": "ferromagnetic", "kind_of_order_is_decided_in_this_method": false}, "notes_on_the_results": {"notes": ["The free electrons' plasma energy is 3.74 eV (3.7 along a, 3.1 along b and 4.3 along c). The plasmon is given for light polarised along c, where the crystal conducts best. That polarisation's ε₁ first rises through zero at 8.04 eV, but with an ε₂ of 2.2 that is too damped to count as a plasmon. With such a loss a zero counts only if its width is under a fifth of its energy, and this one's width is 4.31 eV. The lowest zero that is sharp, or has little loss, is the plasmon at 23.14 eV.", "For light polarised along c, the ε₂ of the transitions between bands is already over 1 at 0.3 eV, the lowest energy that is looked at, so no onset is given. A clear window, in which it stays under 1 just above the plasmon, is looked for only where the plasmon lies under 5 eV.", "At 633 nm, depending on the polarisation, it reflects 65% along a, 61% along b and 60% along c, a contrast of 5 points.", "The absorption of a small sphere of it in water has no strong, clear peak between 0.5 and 5 eV, but rises to 66 μm² per μm³ by 5 eV. The sphere's plasmon needs ε₁ near −3.5 and a small ε₂.", "From 0.45 eV to 1.74 eV, ε₁ is negative for one polarisation and positive for another. But to count as hyperbolic it has to be larger in size than ε₂ in both, and no such range is 0.05 eV wide. Within that stretch it comes nearest at 1.14 eV, where ε is −1.2 + 42i along a, 19 + 40i along b and −19 + 39i along c.", "The remaining notes are on the crystal's structure and ground state.", "Another structure of this formula, one from the Materials Project in space group P-6m2, lies 9 meV per atom below the crystal.", "The magnetic order is undecided, since the lowest states are too close to rank with confidence. DFT often gives a metal weak moments that the real one lacks, so this one's may not be real."]}, "run_times": {"this_property": ["r²SCAN single point with independent-particle optics (6 atoms, 1,100 k-points, 550-point k-mesh for the optics, 111 bands, k·p interpolation between the k-points, spin-polarised): 3.2 min on 4 vCPUs (AMD EPYC)."]}}